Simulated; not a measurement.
{"material": "Li(110) on LiF(001) (rock salt structure)", "family": "metal films on oxides and halides", "design": {"metal": "Li(110)", "substrate": "LiF(001)"}, "interface": "Li(110) on LiF(001) (rock salt structure)", "metal_structure": "bcc", "model": "A clean film on a clean face, at 0 K. It is strained to a common cell with at least six of its atoms to a layer, and never to a smaller one or a multiple of that, even where the two lattices match, so it usually meets the face at many different sites. The work of adhesion is the work to part them, or twice the metal's surface energy if that is less. The contact angle follows from it by the Young–Dupré equation.", "method": "r²SCAN+rVV10 with PAW at 450 eV, in the DFT code. The learned potential PET-MAD searched for the face's reconstruction and the film's placing, and DFT relaxed the lowest that it found, with the ceramic's lower half held and the film's outer layers rigid. There is no dipole correction. Each material's crystal and surface energy, and an insulator's band edges, were calculated once beforehand, and aren't among this design's timed runs.", "check_against_measurements": {"summary": "The work of adhesion was compared with published wetting, mostly read at second hand (Harding 1970, Ogino 1973, Li 1992, Gladkikh 2015, and others). Nearly all is of liquid drops, whose works were divided by 0.78, the median ratio of the liquids' measured tensions to the calculated surface energies. On 46 pairs, changes were 0.73 J/m² off, against 0.84 for predicting none, but changes of substrate alone were no better than predicting none, and Fe, Co and Ni on silica came out about 1 J/m² too low. So the least change is supported only for a change of metal. A single contact angle, fitted to all pairs, does better, at 0.60. Pairs that reacted in the laboratory were left out, though some are allowed here, such as Ti on MgO. The angle was not scored, and the height and the barrier are unchecked. Three pairs that were found later, on Y₂O₃ and BaTiO₃, were missed by 0.4 to 0.6 J/m², and leave those figures nearly as they are. Only 16 of the listed crystals were compared, so the rest are unchecked, as are films of Sb, Bi and compounds.", "properties": {"work of adhesion": {"bar": "missed, with an error in a change of 0.73 J/m² where at most 0.45 was allowed, and 73% of signs right where 80% were needed", "least_change_taken_as_resolved": "0.8 J/m²"}}, "failed": {"a work of adhesion's change between two substrates": "an error in a change of 0.68 J/m², against a bar of 0.45 and 0.60 for predicting no change"}}, "work_of_adhesion_J_per_m2": 0.22, "work_to_part_J_per_m2": 0.22, "work_to_part_before_sides_relax_J_per_m2": 0.34, "work_to_part_by_PET_MAD_J_per_m2": 0.62, "given_back_as_sides_relax_J_per_m2": {"film": 0.08, "ceramic": 0.04}, "contact_angle_degrees": 126, "metal_surface_energy_J_per_m2": 0.55, "ceramic_surface_energy_mean_of_both_faces_J_per_m2": 0.54, "first_layer_above_highest_ceramic_atom_angstrom": 2.19, "first_layer_to_nearest_ceramic_atom": {"Li–F": {"least_angstrom": 2.06, "mean_angstrom": 2.28, "film_atoms": 9, "film_atoms_near_the_least": 7, "near_means_within_angstrom": 0.35}, "Li–Li": {"least_angstrom": 2.83, "mean_angstrom": 2.91, "film_atoms": 9, "film_atoms_near_the_least": 9, "near_means_within_angstrom": 0.35}}, "in_the_top_angstrom_of_a_cell_of_the_bare_face": "1 F and 1 Li", "area_angstrom2": 78.9, "film_principal_strains": [0.044, -0.0157], "angle_as_laid_between_film_shortest_in_plane_bond_and_face_shortest_repeat_degrees": 0.0, "k_mesh": [3, 3, 1], "electron_barrier_with_HSE06_edges_eV": 3.63, "ceramic_HSE06_gap_on_its_mesh_eV": 11.8, "barrier_range_over_the_middle_atoms_eV": 0.07, "barrier_definition": "The bulk's HSE06 conduction edge, lined up on the electrostatic potential at the slab's middle atoms, less the slab's r²SCAN+rVV10 Fermi level. The range is the span of those atoms' line-ups. That span is between single sites of a thin, relaxed slab, and isn't the mean's error. In 173 test designs the innermost atoms alone moved the mean by at most about 0.25 eV.", "bulk_HSE06_and_r2SCAN_edges_seconds_on_16_CPUs": 9, "structure_relaxed_by_PET_MAD": {"cell_angstrom": [[2.81, 8.428, 0.0], [-8.428, 2.81, 0.0], [0.0, 0.0, 28.59]], "elements": ["F", "F", "F", "F", "F", "F", "F", "F", "F", "F", "Li", "Li", "Li", "Li", "Li", "Li", "Li", "Li", "Li", "Li", "F", "F", "F", "F", "F", "F", "F", "F", "F", "F", "Li", "Li", "Li", "Li", "Li", "Li", "Li", "Li", "Li", "Li", "F", "F", "F", "F", "F", "F", "F", "F", "F", "F", "Li", "Li", "Li", "Li", "Li", "Li", "Li", "Li", "Li", "Li", "F", "F", "F", "F", "F", "F", "F", "F", "F", "F", "Li", "Li", "Li", "Li", "Li", "Li", "Li", "Li", "Li", "Li", "F", "F", "F", "F", "F", "F", "F", "F", "F", "F", "Li", "Li", "Li", "Li", "Li", "Li", "Li", "Li", "Li", "Li", "Li", "Li", "Li", "Li", "Li", "Li", "Li", "Li", "Li", "Li", "Li", "Li", "Li", "Li", "Li", "Li", "Li", "Li", "Li", "Li", "Li", "Li", "Li", "Li", "Li", "Li", "Li", "Li", "Li", "Li", "Li", "Li", "Li", "Li", "Li", "Li"], "positions_angstrom": [[-4.215, 4.216, 5.5], [-4.215, 7.026, 5.5], [-4.215, 9.835, 5.5], [-1.405, 4.216, 5.5], [-1.405, 7.026, 5.5], [-4.215, 1.407, 5.5], [-7.024, 4.216, 5.5], [1.404, 4.216, 5.5], [1.404, 7.026, 5.5], [-1.405, 1.407, 5.5], [-5.619, 2.812, 5.559], [-5.619, 5.622, 5.559], [-5.619, 8.431, 5.559], [-2.809, 2.812, 5.559], [-2.809, 5.622, 5.559], [-2.809, 8.431, 5.559], [0.0, 0.003, 5.559], [0.0, 2.812, 5.559], [0.0, 5.622, 5.559], [0.0, 8.431, 5.559], [-5.619, 2.812, 7.512], [-5.619, 5.621, 7.512], [-5.619, 8.43, 7.512], [-2.809, 2.812, 7.512], [-2.809, 5.621, 7.512], [-2.809, 8.43, 7.512], [0.0, 0.002, 7.512], [0.0, 2.812, 7.512], [0.0, 5.621, 7.512], [0.0, 8.43, 7.512], [-4.214, 4.216, 7.5], [-4.214, 7.026, 7.5], [-4.214, 9.835, 7.5], [-1.404, 4.216, 7.5], [-1.404, 7.026, 7.5], [-4.214, 1.407, 7.5], [-7.023, 4.216, 7.5], [1.405, 4.216, 7.5], [1.405, 7.026, 7.5], [-1.404, 1.407, 7.5], [-4.214, 4.214, 9.497], [-4.214, 7.024, 9.497], [-4.214, 9.833, 9.497], [-1.405, 4.214, 9.497], [-1.405, 7.024, 9.497], [-4.214, 1.405, 9.497], [-7.024, 4.214, 9.497], [1.405, 4.214, 9.497], [1.405, 7.024, 9.497], [-1.405, 1.405, 9.497], [-5.619, 2.81, 9.497], [-5.619, 5.619, 9.497], [-5.619, 8.428, 9.497], [-2.81, 2.81, 9.497], [-2.81, 5.619, 9.497], [-2.81, 8.428, 9.497], [0.0, 0.0, 9.497], [0.0, 2.81, 9.497], [0.0, 5.619, 9.497], [0.0, 8.428, 9.497], [-5.667, 2.799, 11.531], [-5.646, 5.64, 11.567], [-5.622, 8.419, 11.633], [-2.755, 2.819, 11.536], [-2.786, 5.652, 11.567], [-2.835, 8.401, 11.569], [2.805, 8.421, 11.631], [0.0, 2.816, 11.625], [-0.0, 5.63, 11.642], [0.03, 8.412, 11.578], [-4.216, 4.205, 11.437], [-4.221, 7.015, 11.374], [-4.216, 9.827, 11.394], [-1.404, 4.231, 11.39], [-1.398, 7.041, 11.392], [-1.397, 9.85, 11.438], [-7.027, 4.209, 11.397], [1.395, 4.217, 11.416], [1.408, 7.024, 11.412], [-1.399, 1.415, 11.389], [-4.219, 4.193, 13.426], [-4.241, 6.89, 13.882], [-4.18, 9.733, 13.829], [-1.454, 4.322, 13.844], [-1.403, 7.159, 13.866], [-1.392, 9.865, 13.435], [-6.995, 4.154, 13.788], [-7.052, 7.0, 13.823], [1.42, 7.043, 13.85], [-1.409, 1.471, 13.832], [-5.547, 2.792, 13.422], [-5.603, 5.525, 13.444], [-5.6, 8.354, 13.53], [-2.861, 2.849, 13.436], [-2.866, 5.593, 13.436], [-2.746, 8.479, 13.434], [2.838, 8.406, 13.527], [-0.027, 2.846, 13.513], [-0.031, 5.7, 13.554], [0.001, 8.54, 13.466], [-7.209, 15.774, 15.788], [-7.046, 12.815, 15.765], [-4.115, 18.303, 15.773], [-9.864, 17.695, 15.764], [-9.818, 13.998, 16.349], [-6.985, 18.842, 15.772], [-4.295, 15.406, 15.758], [-12.516, 15.309, 15.711], [-9.656, 20.775, 15.744], [-5.53, 17.108, 18.065], [-5.472, 14.06, 18.107], [-5.332, 11.032, 18.049], [-8.326, 17.917, 18.195], [-8.198, 14.877, 18.369], [-8.245, 11.722, 18.145], [-11.098, 19.185, 18.105], [-11.043, 16.002, 18.153], [-11.084, 12.525, 18.298], [-6.872, 16.022, 20.634], [-6.872, 12.9, 20.634], [-4.063, 18.207, 20.634], [-9.682, 16.959, 20.634], [-9.682, 13.837, 20.634], [-6.872, 19.144, 20.634], [-4.063, 15.086, 20.634], [-12.491, 14.774, 20.634], [-9.682, 20.08, 20.634], [-5.468, 17.115, 23.09], [-5.468, 13.993, 23.09], [-5.468, 10.871, 23.09], [-8.277, 18.051, 23.09], [-8.277, 14.93, 23.09], [-8.277, 11.808, 23.09], [-11.086, 18.988, 23.09], [-11.086, 15.866, 23.09], [-11.086, 12.744, 23.09]]}, "structure_relaxed_by_DFT": {"cell_angstrom": [[2.81, 8.428, 0.0], [-8.428, 2.81, 0.0], [0.0, 0.0, 28.59]], "elements": ["F", "F", "F", "F", "F", "F", "F", "F", "F", "F", "Li", "Li", "Li", "Li", "Li", "Li", "Li", "Li", "Li", "Li", "F", "F", "F", "F", "F", "F", "F", "F", "F", "F", "Li", "Li", "Li", "Li", "Li", "Li", "Li", "Li", "Li", "Li", "F", "F", "F", "F", "F", "F", "F", "F", "F", "F", "Li", "Li", "Li", "Li", "Li", "Li", "Li", "Li", "Li", "Li", "F", "F", "F", "F", "F", "F", "F", "F", "F", "F", "Li", "Li", "Li", "Li", "Li", "Li", "Li", "Li", "Li", "Li", "F", "F", "F", "F", "F", "F", "F", "F", "F", "F", "Li", "Li", "Li", "Li", "Li", "Li", "Li", "Li", "Li", "Li", "Li", "Li", "Li", "Li", "Li", "Li", "Li", "Li", "Li", "Li", "Li", "Li", "Li", "Li", "Li", "Li", "Li", "Li", "Li", "Li", "Li", "Li", "Li", "Li", "Li", "Li", "Li", "Li", "Li", "Li", "Li", "Li", "Li", "Li", "Li", "Li"], "positions_angstrom": [[-4.215, 4.216, 5.5], [-4.215, 7.026, 5.5], [-4.215, 9.835, 5.5], [-1.405, 4.216, 5.5], [-1.405, 7.026, 5.5], [-4.215, 1.407, 5.5], [-7.024, 4.216, 5.5], [1.404, 4.216, 5.5], [1.404, 7.026, 5.5], [-1.405, 1.407, 5.5], [-5.619, 2.812, 5.559], [-5.619, 5.622, 5.559], [-5.619, 8.431, 5.559], [-2.809, 2.812, 5.559], [-2.809, 5.622, 5.559], [-2.809, 8.431, 5.559], [0.0, 0.003, 5.559], [0.0, 2.812, 5.559], [0.0, 5.622, 5.559], [0.0, 8.431, 5.559], [-5.619, 2.812, 7.512], [-5.619, 5.621, 7.512], [-5.619, 8.43, 7.512], [-2.809, 2.812, 7.512], [-2.809, 5.621, 7.512], [-2.809, 8.43, 7.512], [0.0, 0.002, 7.512], [0.0, 2.812, 7.512], [0.0, 5.621, 7.512], [0.0, 8.43, 7.512], [-4.214, 4.216, 7.5], [-4.214, 7.026, 7.5], [-4.214, 9.835, 7.5], [-1.404, 4.216, 7.5], [-1.404, 7.026, 7.5], [-4.214, 1.407, 7.5], [-7.023, 4.216, 7.5], [1.405, 4.216, 7.5], [1.405, 7.026, 7.5], [-1.404, 1.407, 7.5], [-4.214, 4.214, 9.497], [-4.214, 7.024, 9.497], [-4.214, 9.833, 9.497], [-1.405, 4.214, 9.497], [-1.405, 7.024, 9.497], [-4.214, 1.405, 9.497], [-7.024, 4.214, 9.497], [1.405, 4.214, 9.497], [1.405, 7.024, 9.497], [-1.405, 1.405, 9.497], [-5.619, 2.81, 9.497], [-5.619, 5.619, 9.497], [-5.619, 8.428, 9.497], [-2.81, 2.81, 9.497], [-2.81, 5.619, 9.497], [-2.81, 8.428, 9.497], [0.0, 0.0, 9.497], [0.0, 2.81, 9.497], [0.0, 5.619, 9.497], [0.0, 8.428, 9.497], [-5.649, 2.805, 11.463], [-5.64, 5.628, 11.483], [-5.622, 8.423, 11.523], [-2.778, 2.815, 11.461], [-2.794, 5.634, 11.472], [-2.83, 8.416, 11.475], [2.81, 8.427, 11.524], [0.002, 2.811, 11.525], [0.005, 5.623, 11.519], [0.024, 8.424, 11.481], [-4.212, 4.206, 11.443], [-4.218, 7.013, 11.476], [-4.214, 9.825, 11.48], [-1.402, 4.223, 11.48], [-1.398, 7.037, 11.478], [-1.401, 9.84, 11.445], [-7.026, 4.208, 11.477], [1.397, 4.217, 11.498], [1.407, 7.024, 11.5], [-1.403, 1.412, 11.482], [-4.212, 4.204, 13.336], [-4.21, 6.957, 13.54], [-4.192, 9.784, 13.558], [-1.423, 4.259, 13.55], [-1.408, 7.085, 13.495], [-1.4, 9.849, 13.336], [-7.008, 4.189, 13.567], [-7.03, 7.016, 13.567], [1.414, 7.034, 13.564], [-1.408, 1.432, 13.563], [-5.553, 2.787, 13.432], [-5.592, 5.546, 13.426], [-5.603, 8.381, 13.497], [-2.863, 2.835, 13.439], [-2.82, 5.604, 13.408], [-2.775, 8.439, 13.417], [2.823, 8.42, 13.495], [-0.025, 2.836, 13.501], [-0.035, 5.683, 13.506], [-0.026, 8.499, 13.446], [-7.157, 15.721, 15.748], [-7.05, 12.748, 15.679], [-4.161, 18.284, 15.672], [-9.833, 17.74, 15.701], [-9.824, 13.926, 16.249], [-7.011, 18.877, 15.851], [-4.267, 15.438, 15.643], [-12.554, 15.367, 15.629], [-9.716, 20.823, 15.648], [-5.526, 17.11, 17.956], [-5.47, 14.043, 17.919], [-5.418, 11.014, 17.918], [-8.34, 17.918, 18.12], [-8.197, 14.905, 18.214], [-8.288, 11.78, 18.026], [-11.103, 19.147, 17.933], [-11.042, 15.969, 17.982], [-11.169, 12.523, 18.139], [-6.876, 16.006, 20.455], [-6.876, 12.884, 20.455], [-4.066, 18.191, 20.455], [-9.685, 16.942, 20.455], [-9.685, 13.82, 20.455], [-6.876, 19.127, 20.455], [-4.066, 15.069, 20.455], [-12.495, 14.757, 20.455], [-9.685, 20.064, 20.455], [-5.471, 17.098, 22.912], [-5.471, 13.976, 22.912], [-5.471, 10.855, 22.912], [-8.28, 18.035, 22.912], [-8.28, 14.913, 22.912], [-8.28, 11.791, 22.912], [-11.09, 18.971, 22.912], [-11.09, 15.849, 22.912], [-11.09, 12.728, 22.912]]}, "run_times": ["search of a film's placings with PET-MAD (136 atoms): 127 s on 16 vCPUs (AMD EPYC).", "r²SCAN+rVV10 relaxation of a slab, 5 runs (36 to 136 atoms): 15 to 316 s each on 16 vCPUs (AMD EPYC).", "r²SCAN+rVV10 levels of a slab (136 atoms): 43 s on 16 vCPUs (AMD EPYC)."]}